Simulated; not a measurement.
{"material": "amorphous Be₀.₉Ti₀.₁O₁.₁ on monolayer WSe₂", "family": "amorphous insulators on monolayer channels", "design": {"channel": "WSe2", "host": "Be", "guest": "Ti", "share": 0.1, "nitrogen": 0}, "what": "one cell of amorphous Be₀.₉Ti₀.₁O₁.₁", "formula": "Be61Ti7O75", "method": "Quenched from the melt with the learned potential PET-MAD, which also gave the vibrations, and relaxed with its cell in r²SCAN (our DFT code). The gap with vibrations is from one snapshot, so its difference from the gap at rest is noisy. A gap is at Γ. It passes over one filled level for every 20 anions, and up to as many empty ones that are spread over fewer than ten atoms. The optical permittivity is from r²SCAN in VASP.", "check_against_measurements": {"summary": "This method failed its check, against 20 barriers for holes by photoemission on MoS₂ and WS₂ of one or more layers. A change of insulator was 1.31 eV off (root mean square), where 0.5 was allowed and predicting no change gives 1.28. The values were 1.0 eV off, and the worst, one each of TiO₂ and ZnO, 2.5 eV. Three changes of channel on silica were 0.95 eV off, against 0.57. Six conduction edges by internal photoemission were from 0.4 eV too low to 1.4 eV too high. These figures are from before hydrogen was tethered to the anions in the melt. The channel's gap, which the barrier for electrons subtracts, is unchecked, as are the density, the permittivity and the bonds.", "properties": {}}, "caveats": ["By our own rule, a cell is partly crystallised if its cations' strongest Bragg peak is over half a perfect crystal's. Glassy ones have 0.15 to 0.4 of it, and some lie between.", "The hybrid's gaps of these glasses can miss those of real films by about 2 eV either way. Silica's is 9.9 eV against a measured 8.9 (Afanas'ev and Stesmans, 2000)."], "quench_ps": 15.0, "partly_crystallised": false, "density_g_cm3": 2.585, "optical_permittivity_zz": 2.981, "gap_ev": {"r2scan": 3.799, "hse06": 5.151, "dielectric_dependent_pbe0": 6.838, "dielectric_dependent_pbe0_with_vibrations": 6.676}, "cations": {"Be": {"anions_around": 3.623, "median_bond_angstrom": 1.614}, "Ti": {"anions_around": 5.0, "median_bond_angstrom": 1.852}}, "largest_force_left_ev_angstrom": 0.024, "structure_from_learned_potential": {"lattice_angstrom": [[11.032, 0.0, 0.0], [0.0, 11.032, 0.0], [0.0, 0.0, 11.032]], "sites_fractional": [["Be", 0.9666, 0.3968, 0.9393], ["Be", 0.0713, 0.5721, 0.5649], ["Be", 0.263, 0.566, 0.8868], ["Be", 0.4462, 0.8717, 0.2443], ["O", 0.9612, 0.5385, 0.9077], ["Be", 0.3196, 0.219, 0.1301], ["Be", 0.1875, 0.5734, 0.4015], ["O", 0.3091, 0.7129, 0.662], ["O", 0.2651, 0.3052, 0.3913], ["Be", 0.8671, 0.2571, 0.0413], ["O", 0.4399, 0.558, 0.5877], ["Be", 0.1778, 0.7217, 0.7202], ["Be", 0.1982, 0.3726, 0.5126], ["Ti", 0.6568, 0.7181, 0.896], ["O", 0.7893, 0.5056, 0.071], ["Be", 0.2287, 0.9914, 0.1868], ["Be", 0.5106, 0.0422, 0.4816], ["O", 0.5309, 0.7055, 0.0038], ["O", 0.3046, 0.9031, 0.2713], ["Be", 0.2587, 0.0592, 0.5338], ["O", 0.9589, 0.6004, 0.1792], ["O", 0.8331, 0.2996, 0.6501], ["Be", 0.9639, 0.7866, 0.6425], ["O", 0.4198, 0.1612, 0.7825], ["Be", 0.1072, 0.2063, 0.5449], ["O", 0.3911, 0.9227, 0.8316], ["O", 0.3015, 0.6704, 0.3957], ["Be", 0.1992, 0.287, 0.9174], ["Be", 0.7393, 0.3748, 0.5811], ["O", 0.0441, 0.7538, 0.9881], ["O", 0.7052, 0.3557, 0.4479], ["O", 0.5135, 0.7493, 0.2778], ["Be", 0.141, 0.8091, 0.0844], ["Be", 0.2248, 0.7895, 0.3264], ["O", 0.0235, 0.2026, 0.66], ["O", 0.6201, 0.0822, 0.1751], ["O", 0.0744, 0.7075, 0.6163], ["O", 0.8045, 0.7275, 0.9748], ["O", 0.5731, 0.2937, 0.2682], ["Be", 0.0094, 0.02, 0.0532], ["O", 0.4997, 0.9676, 0.3427], ["O", 0.3509, 0.3636, 0.1775], ["O", 0.9685, 0.3644, 0.0802], ["Be", 0.6234, 0.0281, 0.3043], ["O", 0.8568, 0.0807, 0.5217], ["O", 0.2779, 0.7713, 0.0182], ["Be", 0.0472, 0.7653, 0.4714], ["Be", 0.9104, 0.808, 0.0347], ["O", 0.7387, 0.9347, 0.3348], ["O", 0.968, 0.0153, 0.3023], ["Be", 0.0601, 0.2626, 0.124], ["Be", 0.418, 0.6344, 0.3053], ["O", 0.8094, 0.1951, 0.3038], ["Be", 0.5074, 0.0662, 0.098], ["Be", 0.9437, 0.1474, 0.2521], ["Be", 0.9741, 0.3534, 0.6085], ["O", 0.657, 0.4685, 0.637], ["O", 0.1899, 0.2736, 0.0616], ["O", 0.1518, 0.4783, 0.2923], ["Be", 0.1847, 0.1891, 0.3334], ["Be", 0.2636, 0.3945, 0.2829], ["Be", 0.4954, 0.4048, 0.2256], ["O", 0.3783, 0.6116, 0.17], ["Be", 0.4917, 0.5993, 0.096], ["Be", 0.0324, 0.3706, 0.3403], ["Be", 0.274, 0.4037, 0.0565], ["O", 0.4821, 0.3104, 0.4991], ["Be", 0.5904, 0.2622, 0.406], ["O", 0.2141, 0.5378, 0.0201], ["O", 0.1924, 0.1738, 0.8328], ["O", 0.49, 0.5089, 0.3447], ["Be", 0.7702, 0.1194, 0.4199], ["O", 0.9568, 0.1458, 0.094], ["O", 0.1546, 0.8485, 0.7945], ["Be", 0.2611, 0.9233, 0.7631], ["Ti", 0.6565, 0.782, 0.3569], ["O", 0.5494, 0.4711, 0.0989], ["Be", 0.4367, 0.4306, 0.8653], ["Be", 0.8343, 0.5844, 0.9559], ["O", 0.7276, 0.2716, 0.0828], ["Be", 0.0866, 0.2382, 0.7774], ["O", 0.6175, 0.7652, 0.5178], ["Be", 0.3557, 0.2447, 0.4893], ["O", 0.1426, 0.0963, 0.4536], ["O", 0.0544, 0.3322, 0.4856], ["O", 0.6264, 0.1212, 0.4312], ["O", 0.8462, 0.3163, 0.903], ["Be", 0.0365, 0.8416, 0.8684], ["O", 0.4599, 0.9296, 0.1004], ["O", 0.2487, 0.2522, 0.5995], ["O", 0.1497, 0.6054, 0.816], ["O", 0.2083, 0.5144, 0.5323], ["Be", 0.0484, 0.4991, 0.7865], ["Ti", 0.5377, 0.4662, 0.5007], ["Be", 0.4256, 0.0302, 0.7283], ["O", 0.3388, 0.3473, 0.9225], ["O", 0.1289, 0.9554, 0.0996], ["O", 0.7548, 0.9167, 0.6509], ["O", 0.0808, 0.3601, 0.8508], ["Be", 0.8676, 0.9244, 0.2668], ["Be", 0.0702, 0.6136, 0.2594], ["O", 0.2795, 0.0253, 0.6661], ["O", 0.8874, 0.826, 0.1734], ["Be", 0.8021, 0.3333, 0.3452], ["Be", 0.0751, 0.6186, 0.9464], ["Be", 0.2583, 0.6463, 0.1144], ["Be", 0.0673, 0.9823, 0.3948], ["O", 0.8347, 0.1094, 0.7713], ["O", 0.5524, 0.7157, 0.752], ["O", 0.0018, 0.4822, 0.6544], ["Be", 0.8238, 0.2498, 0.7882], ["Be", 0.3653, 0.031, 0.3308], ["Ti", 0.6744, 0.4091, 0.0083], ["Ti", 0.6037, 0.8486, 0.6551], ["O", 0.6683, 0.8882, 0.8572], ["O", 0.065, 0.2407, 0.2697], ["Ti", 0.8195, 0.9483, 0.8172], ["O", 0.7602, 0.6758, 0.3103], ["Be", 0.6659, 0.213, 0.1963], ["O", 0.1308, 0.86, 0.4096], ["Be", 0.6441, 0.4756, 0.7736], ["Be", 0.866, 0.6937, 0.2197], ["O", 0.9254, 0.8371, 0.5182], ["Be", 0.4207, 0.6393, 0.7162], ["Be", 0.406, 0.2121, 0.9116], ["Ti", 0.4141, 0.8372, 0.9727], ["O", 0.4216, 0.1617, 0.0415], ["O", 0.9021, 0.4139, 0.3032], ["Be", 0.8865, 0.1549, 0.636], ["O", 0.9273, 0.8279, 0.7694], ["Be", 0.3152, 0.6279, 0.545], ["O", 0.5121, 0.9819, 0.6178], ["Be", 0.9052, 0.4699, 0.1677], ["O", 0.9326, 0.9441, 0.9567], ["Be", 0.8419, 0.9428, 0.5418], ["O", 0.7153, 0.5588, 0.8627], ["O", 0.5714, 0.3892, 0.8584], ["O", 0.3907, 0.5574, 0.8339], ["O", 0.3741, 0.0982, 0.461], ["O", 0.0549, 0.6349, 0.4095], ["O", 0.1635, 0.718, 0.2031], ["O", 0.2785, 0.1185, 0.2373], ["Be", 0.2855, 0.1681, 0.7253]]}, "structure_after_r2scan": {"lattice_angstrom": [[11.133, 0.104, -0.139], [0.104, 11.016, 0.083], [-0.139, 0.083, 10.923]], "sites_fractional": [["Be", 0.965, 0.3961, 0.9352], ["Be", 0.0713, 0.5797, 0.5596], ["Be", 0.2598, 0.5676, 0.8882], ["Be", 0.4464, 0.8714, 0.2471], ["O", 0.9605, 0.5392, 0.9053], ["Be", 0.3171, 0.2193, 0.1316], ["Be", 0.1881, 0.5727, 0.4016], ["O", 0.3106, 0.7127, 0.6592], ["O", 0.2622, 0.3039, 0.3931], ["Be", 0.8652, 0.2602, 0.0399], ["O", 0.4391, 0.5512, 0.5943], ["Be", 0.1822, 0.72, 0.7162], ["Be", 0.1977, 0.3708, 0.5168], ["Ti", 0.6557, 0.7182, 0.8962], ["O", 0.7883, 0.5071, 0.0714], ["Be", 0.2262, 0.9915, 0.1854], ["Be", 0.512, 0.0417, 0.4815], ["O", 0.5344, 0.7084, 0.0086], ["O", 0.3054, 0.9014, 0.2711], ["Be", 0.2611, 0.0537, 0.5322], ["O", 0.9589, 0.6002, 0.1765], ["O", 0.8478, 0.3032, 0.6457], ["Be", 0.969, 0.796, 0.6384], ["O", 0.423, 0.1593, 0.7842], ["Be", 0.1078, 0.2011, 0.5503], ["O", 0.3972, 0.9187, 0.8332], ["O", 0.3022, 0.6669, 0.3968], ["Be", 0.1981, 0.2904, 0.9171], ["Be", 0.7431, 0.3728, 0.5796], ["O", 0.0429, 0.7564, 0.9849], ["O", 0.7046, 0.3515, 0.4471], ["O", 0.5126, 0.7474, 0.2829], ["Be", 0.1379, 0.8116, 0.0839], ["Be", 0.2253, 0.7894, 0.326], ["O", 0.032, 0.1763, 0.6643], ["O", 0.6223, 0.0806, 0.1739], ["O", 0.0773, 0.7136, 0.6134], ["O", 0.8064, 0.7271, 0.9709], ["O", 0.5731, 0.2918, 0.2651], ["Be", 0.9998, 0.0204, 0.057], ["O", 0.5002, 0.9689, 0.3423], ["O", 0.3493, 0.365, 0.1801], ["O", 0.9675, 0.3667, 0.0789], ["Be", 0.6244, 0.0253, 0.3052], ["O", 0.8564, 0.0831, 0.5203], ["O", 0.2748, 0.7746, 0.0195], ["Be", 0.0493, 0.7691, 0.4676], ["Be", 0.9066, 0.811, 0.0339], ["O", 0.7381, 0.9284, 0.3386], ["O", 0.9638, 0.0153, 0.3023], ["Be", 0.0592, 0.2642, 0.1242], ["Be", 0.4182, 0.6335, 0.3073], ["O", 0.8068, 0.1976, 0.301], ["Be", 0.5067, 0.0661, 0.0995], ["Be", 0.9408, 0.1484, 0.2515], ["Be", 0.9698, 0.3707, 0.6002], ["O", 0.6593, 0.4618, 0.638], ["O", 0.1877, 0.2779, 0.0628], ["O", 0.1516, 0.4799, 0.2921], ["Be", 0.1832, 0.1882, 0.335], ["Be", 0.2628, 0.395, 0.2846], ["Be", 0.4936, 0.4036, 0.2245], ["O", 0.3792, 0.6141, 0.1692], ["Be", 0.4927, 0.6022, 0.0985], ["Be", 0.0292, 0.3683, 0.3422], ["Be", 0.2702, 0.4065, 0.0585], ["O", 0.4824, 0.3049, 0.4991], ["Be", 0.5891, 0.2603, 0.4042], ["O", 0.2088, 0.5415, 0.0219], ["O", 0.2009, 0.1741, 0.8384], ["O", 0.4901, 0.506, 0.3468], ["Be", 0.7684, 0.1284, 0.4215], ["O", 0.9553, 0.1494, 0.0942], ["O", 0.1656, 0.8442, 0.7934], ["Be", 0.27, 0.9169, 0.76], ["Ti", 0.6588, 0.776, 0.3591], ["O", 0.5483, 0.4729, 0.1009], ["Be", 0.4337, 0.4353, 0.87], ["Be", 0.8345, 0.5841, 0.9548], ["O", 0.7268, 0.273, 0.0807], ["Be", 0.0894, 0.2289, 0.7778], ["O", 0.6228, 0.7588, 0.5208], ["Be", 0.3556, 0.2423, 0.4914], ["O", 0.1436, 0.0954, 0.4536], ["O", 0.0543, 0.3315, 0.4915], ["O", 0.6271, 0.1195, 0.4306], ["O", 0.8455, 0.3183, 0.8997], ["Be", 0.0498, 0.8295, 0.8588], ["O", 0.4591, 0.9304, 0.1034], ["O", 0.2503, 0.2512, 0.6032], ["O", 0.1466, 0.6046, 0.8134], ["O", 0.2077, 0.5134, 0.5352], ["Be", 0.0445, 0.5031, 0.7826], ["Ti", 0.5348, 0.4608, 0.5051], ["Be", 0.4302, 0.0287, 0.7301], ["O", 0.3353, 0.3517, 0.9225], ["O", 0.1233, 0.9568, 0.0994], ["O", 0.7578, 0.9146, 0.6453], ["O", 0.0765, 0.3569, 0.8445], ["Be", 0.8658, 0.9216, 0.2706], ["Be", 0.0708, 0.6138, 0.2565], ["O", 0.284, 0.0229, 0.6667], ["O", 0.8861, 0.8243, 0.1759], ["Be", 0.7988, 0.3356, 0.3424], ["Be", 0.0743, 0.6161, 0.9497], ["Be", 0.2577, 0.6496, 0.1147], ["Be", 0.0662, 0.983, 0.3957], ["O", 0.8329, 0.1115, 0.7684], ["O", 0.5516, 0.7127, 0.752], ["O", 0.9965, 0.4951, 0.6475], ["Be", 0.8289, 0.2514, 0.7843], ["Be", 0.3645, 0.0299, 0.3306], ["Ti", 0.6719, 0.414, 0.0085], ["Ti", 0.6093, 0.8473, 0.6567], ["O", 0.6691, 0.8845, 0.8465], ["O", 0.0624, 0.2414, 0.2717], ["Ti", 0.821, 0.9505, 0.8165], ["O", 0.7613, 0.6696, 0.3092], ["Be", 0.6673, 0.2116, 0.1949], ["O", 0.134, 0.8614, 0.4082], ["Be", 0.6416, 0.4767, 0.7736], ["Be", 0.8656, 0.6916, 0.2203], ["O", 0.9282, 0.843, 0.5108], ["Be", 0.4214, 0.6406, 0.7203], ["Be", 0.4006, 0.2119, 0.9118], ["Ti", 0.4125, 0.8352, 0.9784], ["O", 0.4175, 0.1623, 0.0443], ["O", 0.8998, 0.4141, 0.3044], ["Be", 0.8954, 0.1511, 0.6353], ["O", 0.9391, 0.8392, 0.7668], ["Be", 0.3164, 0.6237, 0.5461], ["O", 0.5153, 0.9814, 0.6189], ["Be", 0.9046, 0.4709, 0.1664], ["O", 0.911, 0.9499, 0.9672], ["Be", 0.8381, 0.9445, 0.5334], ["O", 0.7137, 0.5581, 0.863], ["O", 0.5669, 0.3947, 0.859], ["O", 0.3879, 0.565, 0.8425], ["O", 0.3738, 0.0961, 0.4614], ["O", 0.0562, 0.6376, 0.4079], ["O", 0.1626, 0.7185, 0.2025], ["O", 0.2748, 0.118, 0.2373], ["Be", 0.2883, 0.1664, 0.7274]]}, "run_times": ["r²SCAN and HSE06 on the channel in our DFT code, 2 runs (3 to 12 atoms): 24 to 45 s each on 16 vCPUs (AMD EPYC, Intel Xeon).", "melt, quench and vibrations of the glass with PET-MAD, 6 runs (143 atoms): 4,485 to 5,767 s each on 4 vCPUs (AMD EPYC).", "r²SCAN relaxation of the glass in our DFT code, 6 runs (143 atoms): 129 to 551 s each on 16 vCPUs (AMD EPYC, Intel Xeon).", "levels of the glass in our DFT code, once with HSE06 and twice with dielectric-dependent PBE0, 6 runs (143 atoms): 207 to 788 s each on 16 vCPUs (AMD EPYC, Intel Xeon).", "melt and quench of the film with PET-MAD, 16 runs (180 atoms): 1,360 to 6,644 s each on 4 vCPUs (AMD EPYC, Intel Xeon).", "relaxation of the sheet on the film with PET-MAD and D3, 16 runs (216 atoms): 603 to 1,295 s each on 4 vCPUs (AMD EPYC).", "r²SCAN+rVV10 relaxation of the stack in our DFT code, 16 runs (216 atoms): 62 to 134 s each on 16 vCPUs (AMD EPYC, Intel Xeon)."]}